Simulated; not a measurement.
{"formula": "LaCu3Se3", "space_group": "R-3", "property": "spin–orbit splittings at the band edges", "method": {"name": "r²SCAN with spin–orbit coupling", "program": "dft", "known_error": "In our tests on 11 semiconductors with no atom heavier than tellurium, r²SCAN's split-off energies were typically 5% under the measured ones (in Carrier and Wei, arXiv:cond-mat/0403409), while its gaps are usually too narrow, and its spin splittings have had only one test against measurement (Sakano et al., arXiv:1205.3005)."}, "notes": ["The bands, and so the gap, were made self-consistent with spin–orbit coupling, with no atom moved.", "The crystal has an inversion, which with time reversal keeps every level twofold, so no band's spins are split.", "Coordinates of k are in the reciprocal axes of the conventional cell.", "The remaining notes are on the crystal's structure and ground state.", "r²SCAN puts Cu's and Ag's filled d levels too high, so such a compound's gap is typically 0.6 to 1.1 eV too narrow, and can close."], "values": {"r²SCAN_gap_without_the_coupling_eV": 1.31, "r²SCAN_gap_with_the_coupling_eV": 1.26, "valence_top_at": "Γ", "conduction_bottom_at": "zone-boundary point k = (0.5, 0, 0.5)", "valence_spin_splitting_meV": 0, "valence_spin_splitting_coefficient_α_eV_Å": 0, "conduction_spin_splitting_meV": 0, "conduction_spin_splitting_coefficient_α_eV_Å": 0}, "structure": {"cell": {"a": 7.06, "c": 20.625}, "sites": [["La", "6c", 0, 0, 0.1665], ["Cu", "18f", 0.0034, 0.3521, 0.6249], ["Se", "18f", 0.0011, 0.3233, 0.4123]], "relaxed_in": "r²SCAN", "starting_structure": "a calculated one from the Alexandria database"}, "ground_state": {"method": "r²SCAN", "program": "dft", "energy_above_hull_meV_per_atom": 38, "magnetic_order": "none"}, "notes_on_the_results": {"notes": ["Without the coupling, the valence edge at Γ has three levels within 232 meV. With it, the second pair of levels there lies 87 meV lower than the first, and the third 299 meV lower. The closest fit to one threefold level has a split-off energy of 118 meV, with the reverse of the coupling's sign in p orbitals. That doesn't count as a value, since unrelated levels can fit an energy so far under their spread by chance.", "Without the coupling, the conduction edge isn't a threefold level that lies clear of the other bands, so it gets no split-off energy."]}, "run_times": {"this_property": ["r²SCAN+SOC single point with band energies (14 atoms, 50 k-points, with a search for the band edges over many further k-points): 22 s on 16 vCPUs (AMD EPYC)."]}}